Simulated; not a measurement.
{"formula": "Cr5SnSe8", "space_group": "Cm", "property": "lattice thermal conductivity", "of": {"temperature_K": 300}, "method": {"name": "the phonons' Boltzmann equation by relaxation times, with three-phonon and isotope scattering but none by electrons or spins, and wave-like tunnelling between branches, on forces from r²SCAN", "program": "The DFT code and phono3py 4.13, with our own scripts for the force constants", "known_error": "In our tests near 300 K, some in PBEsol, crystals that were too anharmonic for this method or had imaginary modes came out at 0.3 to 4 times the measured value."}, "notes": ["The crystal is taken as perfectly ordered, and any mixing of its elements on one kind of site, as in a solid solution, would usually lower the conductivity, and greatly if their masses differ widely.", "The supercells' electrons are smeared by 0.2 eV, which weakens any anomaly that comes from the Fermi surface.", "Wavevectors q are in the reciprocal axes of the conventional cell.", "The values leave out spin–orbit coupling.", "The remaining notes are on the crystal's structure and ground state.", "Without a U, r²SCAN can turn an insulating sulfide or selenide with moments into a metal, as r²SCAN did GaV₄S₈ in our tests, though most such metals had no gap in HSE06 either.", "r²SCAN can give a metal moments that are too large, or that the real one lacks, and can choose the wrong order.", "r²SCAN's large moments on Cr made several metals' volumes over 5% too large in our tests."], "caution": "Some of these results are doubtful; see the notes after them.", "structure": {"cell": {"a": 19.236, "b": 3.659, "c": 9.041, "beta": 104.85}, "sites": [["Cr", "2a", 0, 0, 0], ["Cr", "2a", 0.0482, 0, 0.3552], ["Cr", "2a", 0.34, 0, 0.0272], ["Cr", "2a", 0.639, 0, 0.6993], ["Cr", "2a", 0.6864, 0, 0.0591], ["Sn", "2a", 0.8901, 0, 0.4828], ["Se", "2a", 0.1068, 0, 0.8807], ["Se", "2a", 0.1685, 0, 0.5385], ["Se", "2a", 0.2598, 0, 0.2117], ["Se", "2a", 0.425, 0, 0.8504], ["Se", "2a", 0.5102, 0, 0.5246], ["Se", "2a", 0.5802, 0, 0.1856], ["Se", "2a", 0.7656, 0, 0.8765], ["Se", "2a", 0.9148, 0, 0.1857]], "relaxed_in": "r²SCAN", "starting_structure": "a calculated one from the Alexandria database"}, "values": {"conductivity_W_per_m_K": null}, "ground_state": {"method": "r²SCAN", "program": "dft", "energy_above_hull_meV_per_atom": 45, "magnetic_order": "ferromagnetic"}, "notes_on_the_results": {"notes": ["The conductivity isn't settled, since the fitted force constants give imaginary phonons, among them one of 15i cm⁻¹ at q = (0, 3/11, 0) (in the Brillouin zone of Cm), with 94% of its kinetic energy on Sn, so the crystal may be unstable at 0 K in this method, though the error from the fit or the k-points can be as large in a soft mode.", "With the imaginary modes simply left out, phono3py gives 0.39 W/(m K) at 300 K, as a mean over directions, with principal values from 0.28 to 0.57. That is by relaxation times and tunnelling, and without four-phonon scattering. It may be far off, and counts as no value. In our test in DFT, five real crystals with modes of up to 110i cm⁻¹ came out at 0.3 to 1.9 times their measured conductivities.", "The forces are those of the ferromagnetic state that was calculated, at 0 K. Heat that the spins carry is left out, and so is their scattering of phonons. That scattering would lower the lattice's part, above all where the spins are disordered. In r²SCAN the crystal has no gap, or one of under 0.1 eV. Heat that electrons carry, which is most of a good metal's, is left out, and so is their scattering of phonons. In our test, InAs, InSb and black phosphorus, whose calculated gaps are under 0.1 eV, came within 13% of their measured conductivities. Cu, TiC and θ-TaN came within 15% of the lattice's part in published calculations that have that scattering, but W was 4 times as high. Al was about 2 to 3.5 times as high as published even without it. TiN, HfN, TaC and NbC, which were checked for their high values, were 4 to 9 times as high as published lattice parts.", "A separate calculation of its harmonic spectrum, by frozen waves, found no imaginary mode at its own wavevectors."]}, "run_times": {"this_property": ["Drawing of randomly displaced supercells: 2 s on 4 vCPUs (AMD EPYC).", "r²SCAN single point, 146 runs (spin-polarised): from 34 s (42 atoms, 3×3×3 k-mesh) to 6.7 min (70 atoms, 18 k-points) on 16 vCPUs, summing to 5.7 h.", "phono3py, harmonic phonons, after a fit of force constants to given forces (14 atoms, 630 q-points): 2.9 min on 16 vCPUs (Intel Xeon).", "phono3py, phonon Boltzmann transport by relaxation times with three-phonon scattering, after a fit of force constants to given forces (14 atoms, 630 q-points): 7.1 min on 16 vCPUs (AMD EPYC).", "Together these used 93 vCPU-hours."]}}